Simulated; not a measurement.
{"formula": "Sm3FeAlS7", "space_group": "P6_3", "property": "electric field gradients and quadrupole couplings", "method": {"name": "r²SCAN", "program": "our DFT code", "known_error": "In our tests on 74 crystals, none a known magnet or with a U, 83 quadrupole couplings lay typically 10% from the measured ones, but small ones can be far off, and in four salts with nearly degenerate d orbitals Fe's Mössbauer splittings were mostly 1.6 to 3 times too large."}, "notes": ["The gradients are for atoms at rest. Vzz is the tensor's principal value of largest size. A coupling is the size of eQVzz/h, for the isotope's tabulated quadrupole moment Q (Stone, IAEA, INDC(NDS)-0833, 2021). A site's number counts its element's sites in the structure's order.", "Any hyperfine field from the 4f moments of Sm is left out.", "The remaining notes are on the crystal's structure and ground state.", "Sm is calculated as trivalent, with its 4f electrons held in the core, so their moment and levels are left out. Its PAW file is pslibrary's, regenerated with an added f projector that was set by agreement with VASP.", "Sm's empty 4f level may really lie below the conduction band, and narrow the gap.", "r²SCAN can choose the wrong magnetic order, or give one to a crystal that really has none."], "caution": "The crystal's structure or ground state is in some doubt; see the notes after the results.", "values": {"sites": {"Sm": {"Vzz_1e21_V_per_m2": null}, "Fe": {"Vzz_1e21_V_per_m2": 15.4, "asymmetry": 0.1}, "Al": {"Vzz_1e21_V_per_m2": -0.21, "asymmetry": 0.29, "Vzz_axis": "along c (towards a neighbouring S)", "isotope": "27Al", "quadrupole_coupling_size_MHz": 0.749, "highest_NQR_line_MHz": 0.221}, "S1": {"Vzz_1e21_V_per_m2": 4.22, "asymmetry": 0.02, "isotope": "33S", "quadrupole_coupling_size_MHz": 7.07, "highest_NQR_line_MHz": 3.54}, "S2": {"Vzz_1e21_V_per_m2": 2.7, "asymmetry": 0.29, "isotope": "33S", "quadrupole_coupling_size_MHz": 4.54, "highest_NQR_line_MHz": 2.3}, "S3": {"Vzz_1e21_V_per_m2": -3.66, "asymmetry": 0.49, "isotope": "33S", "quadrupole_coupling_size_MHz": 6.15, "highest_NQR_line_MHz": 3.2}}}, "structure": {"cell": {"a": 9.79, "c": 6.169}, "sites": [["Sm", "6c", 0.1528, 0.377, 0], ["Fe", "2a", 0, 0, 0.3202], ["Al", "2b", "1/3", "2/3", 0.4231], ["S", "2b", "1/3", "2/3", 0.784], ["S", "6c", 0.0935, 0.5714, 0.2738], ["S", "6c", 0.0985, 0.2347, 0.5797]], "relaxed_in": "r²SCAN", "starting_structure": "a calculated one from the Materials Project"}, "ground_state": {"method": "r²SCAN", "program": "our DFT code", "energy_above_hull_meV_per_atom": 3, "magnetic_order_without_4f_moments": "antiferromagnetic"}, "notes_on_the_results": {"notes": ["In 10²¹ V/m², Vzz comes out as −11.3 (asymmetry 0.36) at Sm. That isn't given as a value, since the 4f electrons are frozen as a round shell, which leaves out their own gradient.", "By Löwdin's projections, Al's p orbital along the axis of Vzz holds 0.57 electrons, and the two across it 0.55 each on average. These counts move charge from anions to cations, so they compare only between sites with like neighbours, and to about 0.03 electron. In our tests an imbalance of under 0.2 electron followed the gradient poorly.", "The gradients are those of the magnetic state, whose order, uneven filling of the orbitals or slight distortion can give a site a gradient or an asymmetry that the structure's symmetry forbids. Where it makes a site's atoms differ, the largest is given. Vzz runs from −11.3 to −10.3 at Sm, from +2.60 to +2.70 at S2 and from −3.66 to −2.29 at S3. An NQR line leaves out the hyperfine field of that order, which would split it.", "The remaining notes are on the crystal's structure and ground state.", "A distortion to a lower symmetry strains the crystal by up to 0.5% and shifts atoms by up to 0.04 Å, which is averaged out in the structure that is given.", "Without a U, the gap in r²SCAN of a compound with moments on an open d shell can be several times too narrow."]}, "run_times": {"this_property": ["Our DFT code, r²SCAN single point with electric field gradients (24 atoms, 80 k-points, spin-polarised): 2.0 min on 16 vCPUs (AMD EPYC).", "Our DFT code, r²SCAN single point (24 atoms, 80 k-points, spin-polarised): 2.2 min on 16 vCPUs (AMD EPYC).", "Together these used 67 vCPU-minutes."]}}